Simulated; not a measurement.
{"formula": "Sr5Mn4O10(CO3)", "space_group": "Pm", "property": "relaxed structure and formation energy", "method": {"name": "r²SCAN+U (U = 1.7 eV on Mn)", "program": "dft", "known_error": "On oxides and halides with a U in our tests, it missed measured formation enthalpies by 0.03 eV per atom and volumes by 1% on average. Its competing phases and elements may have used any of our builds. Put on one zero, their energies agreed within 0.13 meV per atom in nine of ten, but about one magnetic run in fifty ended in another state."}, "notes": ["A learned potential took the relaxation's first steps, and DFT finished it. No distortion of lower symmetry was looked for, except any that an order of spins or orbitals brings, so the crystal may be unstable against one.", "The hull is built from a list of measured and predicted phases of these elements, in the same method. Most of those were relaxed by a learned potential and then loosely by DFT, which in a few left the potential's cell as it was.", "The energies of the metals with a U, and of O₂, F₂ and Cl₂, each have a shift that is fitted to measured formation enthalpies.", "A label such as Sr1 counts that element's sites, in the structure's order.", "Our list of phases has no other structure of this formula, so none was compared.", "Its gap is called direct or indirect in the zone of the magnetic cell, which is twice as large as the crystal's primitive cell and folds its bands.", "In our tests on oxides, the gap in r²SCAN with a U missed measured ones by 0.5 eV on average, and was about as often too wide as too narrow.", "r²SCAN+U can choose the wrong magnetic order, or give one to a crystal that really has none."], "caution": "Some of these results are doubtful; see the notes after them.", "values": {"formation_energy_eV_per_atom": -2.59, "energy_above_hull_meV_per_atom": 8, "band_gap_eV": 2.04, "gap_is_direct": false, "least_direct_gap_eV": 2.08, "density_g_per_cm3": 4.96, "volume_Å3_per_atom": 12.78, "magnetic_order": "antiferromagnetic", "kind_of_order_is_decided_in_this_method": true, "net_moment_μB_per_formula_unit": 0.0, "dimensions_of_bonding": 3, "is_polar": true, "nearest_neighbours_Å": {"C–O": 1.28, "Mn–O": 1.87, "Sr–O": 2.58}, "neighbours": {"Sr1": "9 O at 2.59 to 2.93 Å", "Sr2": "12 O at 2.75 to 3.07 Å [SrO₁₂ cuboctahedron]", "Sr3 and Sr5": "9 O at 2.59 to 2.71 Å", "Sr4": "11 O (9 at 2.58 to 2.92 and 2 at 3.41 Å) and 6 Mn (2 at 3.21, 2 at 3.37 and 2 at 3.39 Å)", "Mn1, Mn2 and Mn3": "5 O at 1.87 to 2.09 Å [MnO₅ square pyramid]", "Mn4": "6 O (5 at 1.88 to 2.07 and 1 at 2.65 Å)", "C": "3 O (1 at 1.28, 1 at 1.29 and 1 at 1.30 Å)", "O1": "2 Mn at 1.91 Å (163° apart) and 4 Sr (3 at 2.62 to 2.71 and 1 at 3.05 Å)", "O2, O3, O4, O5, O7, O8 and O13": "2 Mn at 1.87 to 2.09 Å (159 to 179° apart) and 4 Sr at 2.58 to 3.07 Å", "O6 and O10": "2 Mn at 1.95 to 1.97 Å (177 to 179° apart) and 4 Sr at 2.62 to 2.65 Å", "O9": "1 C at 1.29 Å and 4 Sr (2 at 2.66 and 2 at 3.41 Å)", "O11": "1 C at 1.28 Å and 2 Sr at 2.64 Å", "O12": "1 C at 1.30 Å, 1 Mn at 2.65 Å and 4 Sr (2 at 2.92 and 2 at 2.93 Å)"}, "shortest_distances_of_other_pairs_Å": {"Sr–Mn": 3.15, "Sr–C": 3.48, "Sr–Sr": 3.66, "Mn–Mn": 3.79}, "lowest_mixture_of_other_formulas": [{"formula": "Sr2Mn2O5", "space_group": "Pbam", "share_of_atoms": 0.783, "formation_energy_eV_per_atom": -2.611, "structure_is_from": "the Materials Project"}, {"formula": "SrCO3", "space_group": "Pnma", "share_of_atoms": 0.217, "formation_energy_eV_per_atom": -2.552, "structure_is_from": "the Materials Project"}], "energy_above_that_mixture_meV_per_atom": 8}, "structure": {"cell": {"a": 8.804, "b": 3.785, "c": 8.818, "beta": 90.28}, "sites": [["Sr", "1a", 0, 0, 0], ["Sr", "1a", 0.1805, 0, 0.6156], ["Sr", "1a", 0.3515, 0, 0.224], ["Sr", "1a", 0.5757, 0, 0.7943], ["Sr", "1a", 0.7932, 0, 0.4386], ["Mn", "1b", 0.0792, 0.5, 0.3123], ["Mn", "1b", 0.2805, 0.5, 0.9163], ["Mn", "1b", 0.4824, 0.5, 0.5155], ["Mn", "1b", 0.8809, 0.5, 0.7115], ["C", "1b", 0.6777, 0.5, 0.1097], ["O", "1a", 0.0522, 0, 0.2936], ["O", "1a", 0.3047, 0, 0.9308], ["O", "1a", 0.5022, 0, 0.4818], ["O", "1a", 0.8663, 0, 0.7352], ["O", "1b", 0.069, 0.5, 0.8124], ["O", "1b", 0.1737, 0.5, 0.1116], ["O", "1b", 0.2933, 0.5, 0.416], ["O", "1b", 0.3866, 0.5, 0.7306], ["O", "1b", 0.5315, 0.5, 0.1127], ["O", "1b", 0.6804, 0.5, 0.6154], ["O", "1b", 0.7562, 0.5, 0.2328], ["O", "1b", 0.7466, 0.5, 0.9799], ["O", "1b", 0.9837, 0.5, 0.5014]], "relaxed_in": "r²SCAN+U (U = 1.7 eV on Mn)", "before_relaxation": {"source": "a calculated one from the Materials Project", "space_group": "Pm", "cell": {"a": 8.941, "b": 3.824, "c": 8.968, "beta": 90.12}, "sites": [["Sr", "1a", 0, 0, 0], ["Sr", "1a", 0.1748, 0, 0.6146], ["Sr", "1a", 0.3522, 0, 0.2199], ["Sr", "1a", 0.5737, 0, 0.7934], ["Sr", "1a", 0.7899, 0, 0.4368], ["Mn", "1b", 0.0778, 0.5, 0.3121], ["Mn", "1b", 0.2788, 0.5, 0.9127], ["Mn", "1b", 0.4791, 0.5, 0.5135], ["Mn", "1b", 0.8794, 0.5, 0.7107], ["C", "1b", 0.6845, 0.5, 0.1027], ["O", "1a", 0.0432, 0, 0.2891], ["O", "1a", 0.3104, 0, 0.9334], ["O", "1a", 0.5048, 0, 0.4696], ["O", "1a", 0.8611, 0, 0.7386], ["O", "1b", 0.07, 0.5, 0.8107], ["O", "1b", 0.1741, 0.5, 0.1111], ["O", "1b", 0.2896, 0.5, 0.4129], ["O", "1b", 0.3836, 0.5, 0.7255], ["O", "1b", 0.5391, 0.5, 0.0948], ["O", "1b", 0.6766, 0.5, 0.6162], ["O", "1b", 0.7537, 0.5, 0.2302], ["O", "1b", 0.7626, 0.5, 0.9788], ["O", "1b", 0.9806, 0.5, 0.5025]]}}, "notes_on_the_results": {"notes": ["Through its 9 to 12 O, each Sr shares faces with 4 to 6 Sr and 2 to 8 Mn, edges with 0 to 4 Mn and 0 to 2 C, and corners with 9 to 12 Sr and 0 to 2 C. Through their 5 O, Mn1 to Mn3 each share faces with 4 Sr, edges with 4 Sr, and corners with 5 Mn (Mn–O–Mn 159 to 179°). Through its 6 O, Mn4 shares faces with 8 Sr, and corners with 5 Mn (Mn–O–Mn 165 to 179°) and 1 C. Through its 3 O, C shares edges with 2 Sr, and corners with 6 Sr and 1 Mn.", "The formation energy is relative to fcc Sr (ferromagnetic in r²SCAN, unlike the real metal; the moments lower that metal by about 8 meV per Sr atom), Mn's fitted energy, graphite and O₂'s fitted energy.", "In rougher runs, whose k-points may differ, another magnetic order lies only 1.7 meV per Mn above the one that is given, and has a gap in r²SCAN+U that is about 1.2 eV narrower.", "Occupations of the d shells' natural orbitals, out of 1 for each spin, with U = 1.7 eV on Mn: Mn1, majority 1.00, 0.99 × 2, 0.95, 0.48 and minority 0.25, 0.13, 0.12, 0.10, 0.09; Mn2, majority 1.00, 0.99 × 2, 0.95, 0.47 and minority 0.25, 0.13, 0.11, 0.10, 0.09; Mn3, majority 1.00, 0.99 × 2, 0.95, 0.48 and minority 0.25, 0.13, 0.11, 0.10 × 2; Mn4, majority 1.00, 0.99 × 2, 0.95, 0.47 and minority 0.25, 0.13, 0.12, 0.10, 0.09.", "The electrons with a U may settle in several states, and this is the lowest that a search found in this cell."]}, "run_times": {"relaxation_and_ground_state": ["The learned potential PET-OMat, first guess at the structure, which DFT may not use (23 atoms): 15 s on 4 vCPUs (AMD EPYC).", "r²SCAN+U single point, 2 runs (23 atoms, 36 k-points, spin-polarised): 40 to 44 s each on 4 vCPUs (AMD EPYC).", "r²SCAN+U single point, 46 runs (spin-polarised): from 9 s (46 atoms, 16 k-points, light settings) to 46 s (46 atoms, 72 k-points) on 16 vCPUs, summing to 16 min.", "r²SCAN+U search for the lowest filling of the orbitals (23 atoms, 8 k-points, spin-polarised, light settings): 35 s on 4 vCPUs (AMD EPYC).", "r²SCAN+U search for the lowest filling of the orbitals (46 atoms, 9 k-points, spin-polarised, light settings): 20 s on 16 vCPUs (AMD EPYC).", "r²SCAN+U relaxation, 4 runs (spin-polarised): from 39 s (46 atoms, 18 k-points, 8 steps) to 70 s (46 atoms, 32 k-points, 5 steps) on 16 vCPUs (AMD EPYC), summing to 3.4 min.", "r²SCAN+U single point with band energies, 2 runs (46 atoms, 72 k-points, spin-polarised): 78 s (bands at 28 k-points) and 92 s (bands at 47 k-points) on 16 vCPUs (AMD EPYC).", "Together these used 6.1 vCPU-hours."]}}